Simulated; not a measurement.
{"formula": "Ti3O5", "space_group": "Cmc2_1", "property": "band gap", "method": {"name": "HSE06, without phonons or spin–orbit coupling", "program": "dft", "known_error": "In our tests on seven magnetic oxides of Ti or V, HSE06's gap was 0.9 to 2.2 eV wider than the measured one."}, "notes": ["Whether the gap is direct is judged in the zone of the magnetic cell, which is twice as large as the crystal's primitive cell and folds its bands.", "HSE06 can hold up moments and open a false gap in a compound that is really a metal, as many with one d electron or a mixed valence are.", "The remaining notes are on the crystal's structure and ground state.", "r²SCAN+U can choose the wrong magnetic order, or give one to a crystal that really has none.", "A U can give moments to a compound with one d electron that really has none, as it does the metal SrVO₃, and VO₂, whose ions really pair.", "With a U, an order of the d orbitals can distort a crystal far more than it really does."], "values": {"band_gap_eV": 1.33, "gap_type": "indirect", "least_direct_gap_eV": 1.57, "sizes_of_the_largest_moments_within_atomic_spheres_μB": {"Ti": 0.66}}, "measured": ["Measured on Ti3O5 (C2/m): band gap 0.14 eV.", "Measured on Ti3O5 (C2/m): band gap 0.3 eV (single crystal, 295 K, onset of optical conductivity from polarized reflectivity)."], "structure": {"cell": {"a": 3.784, "b": 9.983, "c": 10.021}, "sites": [["Ti", "4a", 0, 0.1309, 0], ["Ti", "4a", 0, 0.1354, 0.376], ["Ti", "4a", 0, 0.1947, 0.6881], ["O", "4a", 0, 0.0427, 0.5575], ["O", "4a", 0, 0.0556, 0.8215], ["O", "4a", 0, 0.2268, 0.1785], ["O", "4a", 0, 0.3122, 0.8702], ["O", "4a", 0, 0.3171, 0.5057]], "relaxed_in": "r²SCAN+U (U = 1.4 eV on Ti)", "starting_structure": "a calculated one from the Materials Project"}, "ground_state": {"method": "r²SCAN+U", "program": "dft", "energy_above_hull_meV_per_atom": 0, "band_gap_eV": 0.59, "magnetic_order": "antiferromagnetic"}, "notes_on_the_results": {"notes": ["The remaining notes are on the crystal's structure and ground state.", "The crystal's relaxation began in space group Cmcm with 16 atoms in the primitive cell, and didn't keep that symmetry."]}, "run_times": {"this_property": ["HSE06 single point with band energies (32 atoms, 24 k-points, bands at 1 k-point, spin-polarised): 16 min on 16 vCPUs (Intel Xeon)."]}}